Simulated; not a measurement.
{"formula": "RbHg3F7", "space_group": "C2/m", "property": "band gap", "method": {"name": "HSE06, without phonons or spin–orbit coupling, but for the values that name the coupling", "program": "dft", "known_error": "In our tests on 150 semiconductors to which it gave 1 to 4 eV, HSE06 missed the measured gap by 0.3 eV on average, and was up to about 1 eV too narrow in ionic ones."}, "notes": ["The change that spin–orbit coupling makes to the gap is from HSE06 made self-consistent with it.", "In our tests on 16 gaps under 4 eV, HSE06 with the coupling was 0.2 eV narrower than measured on average, and it can be 1 eV narrower in an ionic crystal.", "Coordinates of k are in the reciprocal axes of the conventional cell."], "values": {"band_gap_eV": 2.96, "gap_type": "indirect", "valence_top_at": "zone-boundary point k = (0.5, 0.5, 0)", "conduction_bottom_at": "Γ", "least_direct_gap_eV": 3.16, "least_direct_gap_at": "Γ", "band_gap_with_spin_orbit_eV": 2.82, "least_direct_gap_with_spin_orbit_eV": 3.05}, "structure": {"cell": {"a": 7.569, "b": 8.408, "c": 6.154, "beta": 113.11}, "sites": [["Rb", "2a", 0, 0, 0], ["Hg", "2b", 0, 0.5, 0], ["Hg", "4h", 0, 0.2669, 0.5], ["F", "2c", 0, 0, 0.5], ["F", "4i", 0.3765, 0, 0.2741], ["F", "8j", 0.1654, 0.2882, 0.2459]], "relaxed_in": "r²SCAN", "starting_structure": "a calculated one from the Alexandria database"}, "ground_state": {"method": "r²SCAN", "program": "dft", "energy_above_hull_meV_per_atom": 33, "band_gap_eV": 1.69, "band_gap_with_spin_orbit_eV": 1.54, "magnetic_order": "none"}, "run_times": {"this_property": ["HSE06 single point with band energies, 2 runs (11 atoms): 10 s (3×3×3 k-mesh, bands at 1 k-point) and 21 s (48 k-points, bands at 4 k-points) on 16 vCPUs (Intel Xeon).", "HSE06+SOC single point with band energies (11 atoms, 3×3×3 k-mesh, bands at 1 k-point): 1.7 min on 16 vCPUs (Intel Xeon).", "Together these used 36 vCPU-minutes."]}}